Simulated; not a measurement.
{"formula": "Zr5Ru6Al", "space_group": "Immm", "property": "plasma frequency and Fermi velocity", "method": {"name": "r²SCAN", "program": "The DFT code and BoltzTraP2 26.3.1", "known_error": "In our tests on 28 metals, its plasma frequencies missed the measured ones by 13% in the median and were mostly too high, most of all in the magnets Fe and FeSn, at 1.7 and 2.6 times the measured."}, "notes": ["BoltzTraP2 interpolated the bands from 454 irreducible k-points. The sums over the Fermi surface are at 300 K, without spin–orbit coupling. The plasma frequency is Drude's, unscreened. All electrons are taken to have one mean free path λ, which isn't calculated. Correlations that make electrons heavier are left out."], "structure": {"cell": {"a": 4.546, "b": 6.453, "c": 13.657}, "sites": [["Zr", "2a", 0, 0, 0], ["Zr", "4i", 0, 0, 0.3421], ["Zr", "4j", 0.5, 0, 0.1689], ["Ru", "4h", 0, 0.2513, 0.5], ["Ru", "8l", 0, 0.2506, 0.166], ["Al", "2d", 0.5, 0, 0.5]], "relaxed_in": "r²SCAN", "starting_structure": "a calculated one from the Alexandria database"}, "values": {"plasma_frequency_eV": 3.67, "rms_fermi_velocity_1e5_m_per_s": 6.2, "resistivity_times_mean_free_path_1e-16_ohm_m2": 24.4, "lowest_plasma_frequency_eV": 3.44, "highest_plasma_frequency_eV": 3.9, "resistivity_times_mean_free_path_along_best_axis_1e-16_ohm_m2": 21.4, "resistivity_times_mean_free_path_along_worst_axis_1e-16_ohm_m2": 27.7}, "ground_state": {"method": "r²SCAN", "program": "dft", "energy_above_hull_meV_per_atom": 0, "magnetic_order": "none"}, "notes_on_the_results": {"notes": ["The plasma frequency is 3.90 eV along b, 3.67 along a and 3.44 along c, with a root mean square of 3.67. On their own k-mesh, these sums have 0.22 states per eV and atom at the Fermi level.", "The resistivity times λ is 21.4 × 10⁻¹⁶ Ω m² along b, 25.0 along a and 27.7 along c, with a harmonic mean of 24.4."]}, "run_times": {"this_property": ["r²SCAN single point with band energies, 5 runs (12 atoms, 240 k-points): from 12 s (bands at 77 k-points) to 26 s (bands at 320 k-points) on 16 vCPUs (AMD EPYC), summing to 99 s.", "BoltzTraP2, band interpolation and Boltzmann transport, 3 runs (12 atoms, 5 bands): from 4 s (77 irreducible k-points) to 6 s (454 irreducible k-points) on 4 vCPUs (AMD EPYC), summing to 15 s.", "Together these used 27 vCPU-minutes."]}}